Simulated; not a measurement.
{"material": "amorphous Al₅₈Sc₂₂Si₂₀ oxide", "nominal_atomic_percent": {"Al": 22.31, "O": 61.54, "Sc": 8.46, "Si": 7.69}, "how_its_cells_were_made": "The learned potential PET-MAD-S 1.6 cooled 6 melts of about 100 atoms (starting temperature 3100 to 3900 K) at 69 to 85 K/ps, with its pressure corrected to DFT's, to 45% of their starting temperature, and then to 300 K in a few ps. VASP, in r²SCAN+rVV10 without spin, then relaxed each glass's atoms and volume at 0 K. Springs kept the hot anions from pairing. So fast a quench leaves more disorder than a real glass has, and the composition may really crystallise or unmix.", "cell": "Number 4 of 6. One cell's values scatter about the glass's.", "atoms_in_the_cell": {"Al": 23, "O": 64, "Sc": 9, "Si": 8}, "structure": {"method": "A learned potential's quench, last relaxed in r²SCAN+rVV10 by our DFT code.", "cubic_cell_side_angstrom": 10.965, "positions_angstrom": {"Al": [[6.16, 0.53, 1.45], [10.66, 6.55, 4.03], [9.92, 8.87, 10.94], [0.92, 8.35, 6.22], [0.48, 6.99, 8.84], [9.18, 3.85, 3.92], [0.68, 1.33, 7.41], [0.4, 0.58, 1.44], [5.48, 6.88, 10.22], [2.07, 5.54, 5.58], [6.31, 7.76, 4.3], [4.55, 2.21, 10.6], [7.31, 1.9, 10.11], [5.94, 4.54, 8.95], [6.1, 4.55, 4.04], [10.86, 6.27, 0.84], [9.53, 3.24, 0.63], [7.22, 2.77, 2.47], [8.27, 8.5, 7.94], [4.63, 4.74, 1.5], [4.75, 3.85, 6.44], [5.43, 9.93, 6.76], [3.46, 8.78, 5.25]], "O": [[8.93, 0.16, 4.61], [7.32, 1.9, 0.93], [10.92, 8.02, 7.59], [1.54, 5.52, 1.07], [0.28, 0.71, 5.78], [10.65, 1.96, 0.77], [4.72, 8.3, 6.5], [2.11, 9.59, 6.35], [6.21, 4.56, 7.21], [2.39, 1.13, 7.07], [9.38, 5.49, 4.53], [10.86, 9.87, 1.03], [6.87, 5.75, 9.88], [10.21, 2.56, 4.38], [7.48, 8.81, 5.13], [9.14, 9.37, 9.37], [4.95, 3.48, 4.77], [8.09, 0.81, 8.97], [4.49, 1.69, 1.34], [10.75, 0.35, 8.5], [6.58, 7.83, 2.54], [10.72, 7.1, 2.36], [4.52, 8.04, 9.27], [2.14, 0.37, 1.41], [6.13, 8.36, 0.14], [4.55, 10.78, 8.09], [5.79, 0.59, 10.53], [8.56, 3.24, 10.07], [0.53, 5.16, 6.25], [5.93, 2.96, 9.66], [0.03, 8.15, 4.69], [9.12, 4.26, 7.3], [7.37, 10.19, 1.51], [0.46, 2.98, 7.74], [8.66, 7.99, 0.77], [0.2, 0.28, 3.25], [4.68, 2.18, 6.96], [6.66, 0.14, 6.0], [4.31, 10.55, 5.42], [3.44, 5.0, 6.51], [2.16, 6.62, 8.94], [6.08, 4.23, 2.29], [2.44, 7.61, 2.22], [4.59, 8.05, 4.01], [9.86, 4.99, 0.3], [6.36, 1.33, 3.15], [8.29, 6.8, 7.7], [7.51, 3.55, 4.36], [3.39, 1.82, 9.36], [4.57, 10.29, 1.93], [10.79, 5.35, 8.77], [8.84, 3.53, 2.24], [4.47, 6.35, 0.65], [2.37, 9.53, 3.88], [4.5, 5.51, 9.07], [6.49, 6.08, 4.79], [2.36, 7.24, 5.9], [10.91, 7.46, 10.47], [6.68, 9.24, 8.04], [3.59, 5.22, 2.82], [3.42, 1.2, 3.66], [8.89, 10.01, 7.01], [3.89, 3.84, 0.19], [1.35, 5.69, 3.88]], "Sc": [[4.4, 8.26, 2.07], [0.83, 8.98, 2.85], [5.54, 9.78, 9.58], [2.26, 0.19, 5.11], [7.91, 5.48, 6.28], [2.91, 5.39, 10.34], [5.25, 1.34, 4.78], [8.83, 5.11, 9.48], [3.76, 6.97, 7.69]], "Si": [[10.33, 0.98, 4.47], [7.29, 8.62, 1.3], [3.53, 0.63, 2.13], [2.23, 6.02, 2.5], [9.25, 10.82, 8.51], [10.74, 4.37, 7.43], [3.75, 1.24, 7.93], [7.98, 10.29, 5.59]]}}, "density": {"method": "The volume that VASP's r²SCAN+rVV10 gave after the learned potential's quench.", "known_error": "It was 4% from the measured density (root mean square) in 45 oxide glasses and dense films.", "g_per_cm3": 2.86}, "thermal_conductivity": {"method": "Calculated by the harmonic theory of Allen and Feldman, in r²SCAN+rVV10 without spin, by our plane-wave PAW DFT code. That relaxed the cell's atoms again at its volume, to 0.003 eV/Å, and found its force constants by perturbation theory, at 500 eV and Γ. They were interpolated to 4×4×4 wavevectors, with the long-ranged forces of the Born charges. A mode's diffusivity sums its couplings to the others by the heat flux, and we gave that sum's delta function a Gaussian's standard deviation of 1.4 meV, which is four spacings of the lower half of the modes. The modes have Bose–Einstein statistics, and the structure is frozen at every temperature. Anharmonicity, the long free paths of sound waves, any electrons' heat and a film's interfaces are left out.", "known_error": "It usually reads low, and it failed its check on films. For about 55 bulk oxide glasses at room temperature, it gave a median 0.8 of the measured value, and 0.65 to 1.1 for eight in ten. About a quarter of those were measured as diffusivities, which we multiplied by our own heat capacities. For 19 oxide and nitride films the median was 0.8 too, but that range was 0.5 to 1.6, and it predicted the changes between one laboratory's films no better than assuming none. In–Zn and In–Ga–Zn oxides read 0.45 to 0.75, and no oxide of Hf or Zr could be checked. Other temperatures are nearly unchecked, and the cold values can be much lower still, as Si₃N₄'s was at 100 K.", "at_300_k_w_per_m_k": 1.12, "along_x_y_and_z_at_300_k_w_per_m_k": [1.12, 1.09, 1.13], "by_temperature_w_per_m_k": {"100 K": 0.484, "150 K": 0.724, "200 K": 0.898, "250 K": 1.02, "300 K": 1.12, "400 K": 1.23, "500 K": 1.3, "600 K": 1.34}}, "dielectric_response": {"method": "Perturbation theory in r²SCAN+rVV10 by our DFT code, on a shifted 2×2×2 mesh, with the ions' part from the harmonic modes at Γ. One soft mode can dominate that part in a cell.", "known_error": "These weren't themselves checked against measurements. In 356 oxide cells both constants were a median 2% above those of a method in VASP, whose static constant erred by about 25% against measured oxides. That one was 1.6 to 1.8 times too high for five of nine films with much La or Zr, and only 0.4 to 0.6 of the four highest measured constants, those of Nb₂O₅, SrTa₂O₆, LaLuO₃ and a bismuth borate.", "electronic_dielectric_constant": 2.79, "static_dielectric_constant": 7.64, "mean_born_charges_e": {"Al": 2.73, "O": -1.85, "Sc": 3.41, "Si": 3.17}}, "run_times": ["r²SCAN+rVV10 relaxation, perturbation theory with a field and Allen–Feldman sums in our DFT code (104 atoms): 480 s on 16 vCPUs (AMD EPYC)."]}